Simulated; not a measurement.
{"formula": "BaCu(PO4)Cl", "space_group": "P2_12_12_1", "property": "altermagnetism and spin splitting", "method": {"name": "r²SCAN+U (U = 3 eV on Cu)", "program": "dft", "known_error": "Its classing of a given order agreed with a second analysis for all 137 antiferromagnets in our tests, and r²SCAN overstated the largest splitting by 40% in the one metal that we set against photoemission (Yang et al., arXiv:2405.12575)."}, "notes": ["These values belong to the calculated collinear order, which may well not be the real one, and another order would have others.", "A mean splitting is over a k-mesh with points where symmetry allows no splitting, which in our tests made it typically 5% too low, and can hide most of a small one.", "The remaining notes are on the crystal's structure and ground state.", "In our tests on ten oxides and oxychlorides of divalent Cu, the gap in r²SCAN with a U missed measured ones by 0.4 eV on average, and was from 1.0 too narrow to 0.4 too wide.", "r²SCAN+U can choose the wrong magnetic order, or give one to a crystal that really has none."], "values": {"is_altermagnet": true, "largest_spin_moment_within_a_sphere_μB": 0.72, "wave_type": "d", "mean_splitting_in_the_top_1_eV_of_filled_states_eV": 0.008, "mean_splitting_in_the_bottom_1_eV_of_empty_states_eV": 0.003, "largest_splitting_in_those_filled_states_eV": 0.107, "is_clearly_below_other_sorts_of_order": false, "best_other_order_less_best_altermagnet_meV_per_magnetic_atom": 0.4}, "structure": {"cell": {"a": 7.293, "b": 7.884, "c": 8.691}, "sites": [["Ba", "4a", 0.1271, 0.0138, 0.2067], ["Cu", "4a", 0.1346, 0.4904, 0.6787], ["P", "4a", 0.1269, 0.6857, 0.9193], ["O", "4a", 0.0259, 0.0807, 0.6566], ["O", "4a", 0.0794, 0.8771, 0.9157], ["O", "4a", 0.1627, 0.6391, 0.0883], ["O", "4a", 0.2058, 0.3491, 0.3135], ["Cl", "4a", 0.1659, 0.7336, 0.465]], "relaxed_in": "r²SCAN+U (U = 3 eV on Cu)", "starting_structure": "a calculated one from the Materials Project"}, "ground_state": {"method": "r²SCAN+U", "program": "dft", "energy_above_hull_meV_per_atom": 0, "magnetic_order": "antiferromagnetic"}, "notes_on_the_results": {"notes": ["In the calculated order, spins are opposed in all of the Cu–Cu pairs at 4.58 Å and in all at 4.66 Å. The real crystal's pattern can be another.", "It is an altermagnet, of d-wave type. No translation or inversion takes one spin's atoms to the other's, but a twofold screw rotation does. So the two spins' bands are split, with a sign that changes across two surfaces through Γ. Of the orders that were searched, the best that isn't an altermagnet lies 0.5 meV per Cu higher. That compares the best order of each sort on the structure and k-points of the search's rougher runs, and so leaves out what each gains by relaxing. An order that alternates from cell to cell is no altermagnet. For each of the 7 distinct ways to double the cell, the one that is most like this order was also run, with no atom moved from this order's own relaxed structure. The lowest of those, which alternates across the (001) planes, lies within 0.5 meV per Cu of it, which is too close to rank. The energy that is given for the best other order counts the lowest of the doubled cells too.", "The splittings leave out spin–orbit coupling, and are between each band and the same band of the other spin at its k-point. The largest splitting found in the top 1 eV of the filled states is 0.11 eV, between −0.90 and −0.80 eV from the valence top, at a point near k = (0, 0.25, 0.22). Bands are paired in order of energy, which understates a splitting where they cross. Here k is in the reciprocal axes of the conventional cell."]}, "run_times": {"this_property": ["r²SCAN+U single point, 8 runs (spin-polarised): from 54 s (32 atoms, 64 k-points) to 2.2 min (64 atoms, 32 k-points) on 16 vCPUs (AMD EPYC), summing to 13 min."]}}